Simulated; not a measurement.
{"formula": "CdO", "space_group": "Fm-3m", "property": "sound speeds, the Debye temperature, and rough estimates of the thermal conductivity", "method": {"name": "Christoffel's equation for sound, starting from the crystal as relaxed in PBE+D3", "program": "dft", "run_in": "PBE+D3", "by_quantity": ["Debye temperature, longitudinal speed of sound, transverse speed of sound: PBE+D3, from the elastic constants"], "in_general": "The elastic constants, from strained cells in the ground state's own method, give the speeds and the Debye temperature. Cahill's model gives the conductivity of a glass, and Slack's formula a rough one for the crystal, with no scattering calculated and the anharmonicity guessed from Poisson's ratio. In our test on 51 measured crystals, with r²SCAN's elastic constants, Slack's was typically off by a factor of 2.6, either way. The ground state's own program gives the stresses. Our own scripts fit the elastic constants to them, and apply the published formulas."}, "structure": {"cell": {"a": 4.727}, "sites": [["Cd", "4a", 0, 0, 0], ["O", "4b", 0.5, 0.5, 0.5]], "relaxed_in": "PBE+D3", "starting_structure": "a measured one from the Crystallography Open Database"}, "values": {"longitudinal_sound_speed_of_a_polycrystal_in_km/s": 4.97, "shear_sound_speed_of_a_polycrystal_in_km/s": 2.43, "Debye_mean_of_the_sound_speeds_in_km/s": 2.73, "highest_sound_speed_in_any_direction_in_km/s": 5.0, "lowest_sound_speed_in_any_direction_in_km/s": 2.4, "acoustic_impedance_of_a_polycrystal_in_MRayl": 40.1, "Debye_temperature_from_the_elastic_constants_in_K": 344, "least_lattice_thermal_conductivity_at_300_K_by_Cahill's_model_in_W/(m_K)": 0.88, "lattice_thermal_conductivity_at_300_K_by_Slack's_formula_in_W/(m_K)": null}, "notes_on_the_results": {"notes": ["Sound, from the elastic constants by the DFT code's PBE+D3: in a polycrystal 4.97 km/s lengthwise and 2.43 in shear, from a bulk modulus of 135 GPa, a shear modulus of 47.9 GPa and a density of 8.08 g/cm³. Its acoustic impedance is 40.1 MRayl.", "The three waves' speeds in km/s are 5.00, 2.40 and 2.40 along a. Over all directions they range from 2.40 to 5.00.", "Debye temperature: 344 K, from a mean speed of 2.73 km/s, which is over the single crystal's directions and weights the slowest waves most.", "Cahill's model gives 0.88 W/(m K) at 300 K for the conductivity that its lattice would have as a glass, which is roughly the least that it could have.", "In PBE+D3 it is a metal, whose electrons carry and scatter heat, so Slack's estimate is left out."]}, "run_times": {"this_calculation": ["PBE+D3 relaxation in a fixed cell for the elastic constants, 2 runs (2 atoms, 24×24×24 k-mesh, 1 step): 2 to 7 s each on 16 vCPUs (AMD EPYC)."]}}